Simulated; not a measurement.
{"formula": "BeSnAsP", "space_group": "I2_12_12_1", "property": "point defect", "of": {"defect": "Tb on Sn's site"}, "method": {"name": "r²SCAN supercell at one k-point, searched from several starting structures in PBEsol, corrected for its size, and set against HSE06's band edges, with the 4f electrons of Tb held in the core, as many as Tb³⁺ has", "program": "VASP 6.6.1, with our DFT code for the band edges and the permittivity, and pydefect 0.10.1 for the correction", "known_error": "This sort of defect wasn't checked systematically, but donors' levels deeper than 0.1 eV were 0.4 eV from measured ones on average, and anion vacancies' 0.6 eV; any level at which the 4f shell of Tb gains or loses an electron is missing, and so is any charge that needs one; formation energies were 0.5 eV off for Schottky and Frenkel pairs, nearly all in halides, and a like calculation of neutral oxygen vacancies was 0.8 eV off."}, "notes": ["Charges from +1 to −1 were calculated, in a supercell of 48 atoms whose images lie 10.3 Å apart. There, at one mean-value k-point, away from Γ, VASP relaxed eight defect structures with PBEsol, and then, with r²SCAN, the best at each charge that the defect held. A relaxation stops, often at its first step in the second functional, once it is predicted to gain under 4 meV more in the first or 8 meV in the second, and that gain is counted. One that runs out of steps may have up to 50 meV left. The size correction (after Kumagai and Oba) uses a static permittivity of 12.4 to 12.6 by axis.", "The 4f electrons of Tb are held in the core, so any band edge, level or trapping that they would bring is left out.", "Only the nearest neighbours are listed, so longer bonds may be left out."], "structure": {"cell": {"a": 5.509, "b": 5.508, "c": 11.087}, "sites": [["Be", "4c", 0, 0.25, 0.1321], ["Sn", "4c", 0, 0.25, 0.6268], ["As", "4b", 0.25, 0.443, 0], ["P", "4a", 0.2026, 0, 0.25]], "relaxed_in": "r²SCAN", "starting_structure": "a calculated one from the Open Quantum Materials Database"}, "values": {"host_band_gap_eV": 1.38, "stable_charges": [0, -1], "transition_levels": [{"charges": "0/-1", "above_valence_band_eV": 0.03, "below_conduction_band_eV": 1.35, "kind": "shallow acceptor"}], "formation_energy_with_fermi_level_at_valence_band_top_eV": {"0": 2.75, "-1": 2.78}, "formation_energy_with_fermi_level_in_mid_gap_eV": 2.09, "growth_for_these_energies": {"favours_the_defect": "most", "chemical_potentials_from_elements_at_0_K_eV": {"Tb": -3.27, "Sn": 0.0}, "in_equilibrium_with": ["the phases into which the crystal would decompose, in its place", "elemental Sn", "solid BeP₂ from the Materials Project", "solid TbP from the Materials Project", "solid TbBe₃P₃ (structure by analogy)"]}}, "ground_state": {"method": "r²SCAN", "program": "our DFT code", "energy_above_hull_meV_per_atom": 8, "magnetic_order": "none"}, "notes_on_the_results": {"notes": ["Aligned by the mean electrostatic potential, HSE06's valence-band top lies 0.23 eV below r²SCAN's, and its conduction-band bottom 0.15 eV above r²SCAN's, whose gap is 0.99 eV with the supercell's settings. These values leave out spin–orbit coupling, which narrows the ground state's gap by 0.04 eV. Unless it is said below, a deep level stays put while those edges move, so its depth changes by that edge's shift.", "The level (0/−1) is shallow: no deeper state of its hole was found by a search that began in PBEsol, and a hydrogen-like model with a calculated band mass of 0.3 free-electron masses binds it by roughly 0.026 eV.", "At a charge of −1, it has 2 P at 2.66 Å and 2 As at 2.72 Å, where Sn had 2 P at 2.54 Å and 2 As at 2.59 Å.", "These energies put the crystal 8 meV per atom above its competing phases of other formulas, which is within the functional's error, so it is taken as level with them, which narrows the chemical potentials' range or fixes them.", "The remaining notes are on the crystal's structure and ground state.", "At its size, the gap in r²SCAN is typically 20 to 40% too narrow, by our tests, and can be under half the real one."]}, "run_times": {"this_property": ["Our DFT code, r²SCAN single point (8 atoms, 48 k-points): 8 s on 4 vCPUs (AMD EPYC).", "Our DFT code, HSE06 single point with band energies (8 atoms, 5×5×5 k-mesh, bands at 4 k-points): 99 s on 16 vCPUs (AMD EPYC).", "Our DFT code, r²SCAN single point with band energies (8 atoms, 128 k-points, bands at 4 k-points): 10 s on 4 vCPUs (AMD EPYC).", "Our DFT code, r²SCAN DFPT Γ-point phonons, permittivity and Born charges with their ground state (8 atoms, 128 k-points, 432-point k-mesh for the density and further k-points of its own for the field's response): 3.2 min on 16 vCPUs (AMD EPYC).", "pydefect, finite-size charge corrections, 7 runs: 2 to 3 s each on 4 vCPUs (AMD EPYC), summing to 16 s.", "Its runs, timed or not, include those on the perfect crystal, and any on an element, but not those behind its hull of competing phases."]}}